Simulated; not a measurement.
{"formula": "NaLi3Pa4O12", "space_group": "Im-3", "property": "electric field gradients and quadrupole couplings", "method": {"name": "r²SCAN", "program": "dft", "known_error": "In our tests on 74 crystals, 83 quadrupole couplings of various elements lay typically 10% from the measured ones, and within 25% four times in five, though small ones can be far off."}, "notes": ["The gradients are for atoms at rest. Vzz is the tensor's principal value of largest size. A coupling is the size of eQVzz/h, for the isotope's tabulated quadrupole moment Q (Stone, IAEA, INDC(NDS)-0833, 2021). The gradients are calculated with harder PAW data than usual, which can change the gradients at elements other than Pa by about a tenth.", "Spin–orbit coupling is left out, which can move the gradients at and beside Pa. In our tests it moved some heavy elements' by next to nothing, and Bi's in Bi₂Se₃ by over half.", "The remaining notes are on the crystal's structure and ground state.", "Few compounds of Pa have been made, so a missing competing phase is likelier than usual.", "Where empty 5f levels set the gap, that in r²SCAN can be far narrower than a hybrid functional's, and we haven't tested it against measurement.", "With spin–orbit coupling a gap in r²SCAN is usually too narrow, so it needn't be nearer the real one than the gap without."], "caution": "Some of these results are doubtful; see the notes after them.", "values": {"sites": {"Na": {"Vzz_1e21_V_per_m2": 0.0}, "Li": {"Vzz_1e21_V_per_m2": 0.31, "asymmetry": 0.17, "isotope": "7Li", "quadrupole_coupling_size_MHz": 0.296, "highest_NQR_line_MHz": 0.149}, "Pa": {"Vzz_1e21_V_per_m2": 1.4, "asymmetry": 0.0, "Vzz_axis": "along ⟨111⟩"}, "O": {"Vzz_1e21_V_per_m2": -0.45, "asymmetry": 0.98, "isotope": "17O", "quadrupole_coupling_size_MHz": 0.278, "highest_NQR_line_MHz": 0.074}}}, "structure": {"cell": {"a": 8.164}, "sites": [["Na", "2a", 0, 0, 0], ["Li", "6b", 0, 0.5, 0.5], ["Pa", "8c", 0.25, 0.25, 0.25], ["O", "24g", 0, 0.1761, 0.307]], "relaxed_in": "r²SCAN", "starting_structure": "a calculated one from the Alexandria database"}, "ground_state": {"method": "r²SCAN", "program": "dft", "energy_above_hull_meV_per_atom": 79, "magnetic_order": "none"}, "notes_on_the_results": {"notes": ["Among the atoms of Pa, Vzz lies along 4 different directions.", "Where the asymmetry is near 1, Vzz's sign and axis say little."]}, "run_times": {"this_property": ["r²SCAN single point with electric field gradients (20 atoms, 6×6×6 k-mesh, 800 eV cutoff): 55 s on 4 vCPUs (Intel Xeon)."]}}